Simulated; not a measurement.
{"formula": "Cr4RuPd", "space_group": "F-43m", "property": "magnetic ground state among collinear orders", "method": {"name": "r²SCAN", "program": "dft", "known_error": "On metals of V to Ni other than oxides and halides in our tests, it told rightly whether a magnet has a net moment or is an antiferromagnet in 82 of 96, made strong magnets' net moments 14% too large on average, and gave moments to 13 of 22 that have no magnetic order. Its competing phases and elements may have used any of our builds. Put on one zero, their energies agreed within 0.13 meV per atom in nine of ten, but about one magnetic run in fifty ended in another state."}, "structure": {"cell": {"a": 6.654}, "sites": [["Cr", "16e", 0.6233, 0.6233, 0.6233], ["Ru", "4a", 0, 0, 0], ["Pd", "4c", 0.25, 0.25, 0.25]], "relaxed_in": "r²SCAN", "starting_structure": "a calculated one from the Alexandria database"}, "values": {"magnetic_order": "none", "kind_of_order_is_decided_in_this_method": true, "net_moment_μB_per_formula_unit": 0.0}, "ground_state": {"method": "r²SCAN", "program": "dft", "energy_above_hull_meV_per_atom": 307}, "notes_on_the_results": {"notes": ["No lower state came from starting with parallel or opposed spins."]}}